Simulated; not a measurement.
{"material": "amorphous SiO₂/largely crystalline HfO₂ with an oxide layer of 75% B and 25% La", "family": "dipole layers between amorphous silica and largely crystalline hafnia", "design": {"dopant": "B", "codopant": "La", "share": 25}, "added_cations_1e14_per_cm2": {"B": 5.44, "La": 1.81}, "method": "Learned potentials made this structure. NEP89 quenched the two films, and PET-MAD relaxed them, and then, with every mass set to 25 u, melted the middle of the stack at 5000 K, held it at 3200 K for 4.5 ps, cooled it to 1400 K in 9 ps and then to 100 K, and relaxed it. r²SCAN at 500 eV (PAW, Γ point, dipole correction) then relaxed it for up to 12 steps, towards 0.12 eV/Å. Atoms tagged 0 stayed where the potentials put them, and those tagged 2 moved as one body. The undoped stacks' and crystalline oxides' values were calculated beforehand in the DFT code, with the same PAW files. A threshold shift is the vacuum step of a blank, which is the same stack with a layer of HfO₂, less this stack's.", "check_against_measurements": "This method missed its check: for six elements, differences between mean shifts were 0.32 V off, where 0.25 was allowed and predicting no change gives 0.44. That supports a large change's direction, and not its size. The other quantities are unchecked.", "limits": "There is no silicon channel, gate metal or fixed charge, and the layer was put at the interface by hand. The potentials have no explicit long-range electrostatics. PET-MAD's energies favour large dipoles more than r²SCAN's do, so it probably exaggerates differences between layers. The slab's free faces can set its gap. The melt's height is fixed by an assumed volume for each oxide, which the added thickness mostly repeats.", "note": "This is one small glass. Its step scatters from glass to glass by 0.6 to 1.2 V, depending on the layer, so only the mean of many is a prediction. A state's shares are as the DFT code divides it among the atoms, and another division would give other shares.", "zero_of_the_shifts": "The blank only adds HfO₂ to HfO₂, which should shift nothing, yet its vacuum step lies 0.26 ± 0.05 V from that of the stack with no layer, for an unknown cause. So the zero of these shifts is unsure by about that much, and those from the blank were mostly more negative than the measured ones.", "threshold_shift_of_all_cells_V": {"mean": -0.348, "standard_error": 0.078, "cells": 126, "mean_from_the_stack_with_no_layer": -0.085}, "r2SCAN": {"vacuum_step_hafnia_less_silica_eV": -1.805, "slab_gap_eV": 3.904, "highest_filled_state_shares": {"O": 0.93, "Si": 0.01, "Hf": 0.02, "La": 0.02, "B": 0.02}, "lowest_empty_state_shares": {"O": 0.4, "Si": 0.0, "Hf": 0.6, "La": 0.0, "B": 0.0}, "threshold_shift_V": 0.103, "largest_force_left_eV_per_angstrom": 0.108, "dopants": {"B": {"effective_coordination_number": 2.94, "oxygen_bond_angstrom": 1.373, "share_of_its_oxygens_on_Si": 0.06, "share_of_its_oxygens_on_Hf": 0.69}, "La": {"effective_coordination_number": 4.45, "oxygen_bond_angstrom": 2.382, "share_of_its_oxygens_on_Si": 0.22, "share_of_its_oxygens_on_Hf": 0.44}}, "Si_O_Si_bridges": 46, "oxygens_on_one_Si": 4, "O_O_bonds": 0}, "structure_from_the_learned_potentials": {"cell_angstrom": [10.5, 10.5, 29.0], "elements": "O O O O O Si Si Si Si O Si Si O O O O O O O O Si Si O O Si Si O O O O Si O O Si Si O O Si O O Si Si Si Si O Si O O O O O O Si Si O O O Si O O O O O Si O O O O O Si O O Hf O Hf Hf Hf Hf O O O O O O O O O O O Hf O O O O O O O O O O O O O O Hf Hf Hf O O O O O Hf Hf Hf O O O O O Hf Hf Hf Hf Hf Hf O Hf O Hf Hf O O O O O Hf Hf O O Hf O O O La O O O O O B B B O O B B O O O O B O La", "tags": "01101001111001001110010101100011110000111111101110000111000000000011100122111121112121122122212112121221121221212121121212212222112211112122211211111111111111111111", "positions_angstrom": [[1.5, 6.109, 8.667], [10.315, 9.787, 11.898], [7.992, 0.683, 12.236], [9.453, 1.032, 5.34], [9.95, 7.25, 12.604], [4.208, 8.184, 6.345], [9.647, 2.476, 6.135], [8.834, 6.077, 12.9], [0.349, 8.244, 11.673], [3.544, 9.403, 10.388], [8.125, 4.614, 9.503], [3.072, 6.487, 8.534], [7.533, 4.379, 8.036], [9.495, 4.693, 12.269], [8.498, 3.562, 5.722], [2.8, 2.696, 7.659], [2.339, 1.71, 9.977], [1.185, 3.877, 10.88], [4.827, 7.757, 11.911], [9.347, 2.106, 7.698], [7.524, 4.675, 6.45], [10.135, 3.528, 11.306], [7.769, 8.031, 7.779], [4.042, 3.715, 10.407], [6.704, 9.218, 7.809], [0.021, 6.718, 8.992], [7.397, 6.625, 12.238], [3.265, 4.152, 5.575], [8.193, 6.123, 6.065], [9.105, 8.671, 5.539], [2.613, 3.012, 10.958], [5.965, 1.1, 13.813], [9.181, 0.51, 9.851], [6.426, 1.194, 12.262], [9.963, 10.041, 5.851], [0.976, 9.902, 5.332], [5.645, 8.907, 6.624], [2.952, 1.328, 8.524], [5.563, 0.306, 11.235], [2.922, 2.664, 12.479], [5.788, 6.617, 12.561], [3.411, 7.968, 11.126], [9.442, 0.601, 11.451], [5.486, 4.048, 11.119], [9.246, 5.813, 9.489], [2.338, 2.895, 6.102], [10.182, 1.991, 11.868], [3.483, 6.742, 10.07], [6.693, 4.75, 10.276], [3.351, 7.867, 7.698], [0.69, 3.065, 5.97], [9.98, 10.101, 7.474], [4.397, 5.188, 6.213], [4.887, 10.176, 9.92], [5.914, 9.145, 9.224], [5.181, 5.133, 12.29], [5.934, 4.643, 6.01], [2.359, 10.478, 5.947], [3.961, 5.355, 7.781], [3.424, 9.337, 5.525], [2.252, 0.192, 7.579], [2.692, 1.472, 5.352], [4.458, 0.77, 8.787], [8.807, 7.499, 6.672], [10.143, 7.243, 7.535], [4.354, 6.725, 5.598], [0.15, 7.885, 10.1], [9.016, 3.409, 10.113], [6.171, 2.732, 11.788], [9.003, 0.622, 8.255], [7.481, 0.161, 7.825], [1.975, 8.036, 11.938], [4.028, 4.956, 23.239], [5.178, 3.205, 23.664], [8.187, 8.365, 19.615], [5.717, 2.945, 17.929], [0.282, 6.921, 18.224], [0.721, 10.273, 18.066], [10.428, 3.214, 23.668], [1.69, 10.21, 19.966], [6.484, 3.349, 16.029], [1.307, 5.096, 18.152], [2.736, 3.212, 23.615], [1.836, 1.556, 18.064], [5.498, 4.956, 21.85], [9.185, 4.557, 17.652], [9.36, 6.532, 19.599], [5.497, 8.458, 21.848], [10.424, 10.214, 23.663], [5.656, 6.803, 18.217], [7.982, 10.212, 23.613], [8.024, 8.462, 21.656], [5.499, 1.459, 21.845], [0.736, 10.131, 16.119], [2.733, 10.209, 23.61], [10.346, 1.362, 14.82], [4.748, 8.87, 18.156], [2.777, 1.464, 21.655], [1.778, 8.348, 17.989], [2.775, 8.463, 21.651], [3.948, 3.383, 16.668], [5.175, 10.208, 23.66], [5.172, 6.706, 23.663], [6.848, 3.073, 19.92], [7.903, 4.766, 16.084], [1.363, 10.214, 22.137], [3.104, 1.589, 19.569], [8.026, 4.96, 21.658], [10.424, 6.711, 23.664], [5.544, 6.924, 14.117], [7.981, 6.715, 23.614], [3.98, 5.547, 17.61], [6.616, 3.208, 22.138], [8.202, 1.518, 19.509], [1.366, 3.215, 22.14], [4.167, 6.732, 19.683], [6.815, 6.753, 19.974], [8.028, 1.464, 21.657], [7.31, 10.188, 19.952], [7.985, 3.212, 23.615], [2.891, 5.046, 19.47], [4.026, 8.457, 23.236], [9.276, 8.461, 23.241], [8.197, 4.838, 19.513], [6.612, 6.708, 22.139], [9.279, 4.961, 23.242], [2.732, 6.713, 23.606], [4.031, 1.458, 23.239], [1.63, 6.784, 20.029], [0.378, 3.174, 18.239], [6.614, 10.21, 22.138], [0.247, 8.463, 21.851], [4.163, 3.335, 19.355], [9.434, 3.243, 19.779], [9.801, 1.239, 18.266], [8.468, 5.737, 14.433], [9.28, 1.463, 23.242], [3.012, 8.426, 19.593], [0.249, 1.467, 21.852], [2.777, 4.958, 21.653], [1.361, 6.712, 22.135], [9.886, 8.947, 18.841], [4.205, 10.233, 19.917], [0.247, 4.962, 21.849], [3.856, 2.299, 14.42], [7.379, 7.982, 17.774], [8.222, 9.312, 15.986], [4.687, 0.935, 18.043], [0.63, 3.138, 16.216], [2.229, 0.886, 14.765], [1.01, 0.599, 15.212], [10.203, 2.629, 15.395], [4.004, 4.72, 16.508], [4.218, 5.288, 15.254], [7.205, 1.594, 17.78], [5.294, 6.175, 15.186], [4.716, 10.181, 18.622], [9.414, 7.302, 16.755], [1.685, 3.25, 19.98], [6.172, 6.272, 16.223], [8.937, 3.134, 15.248], [8.377, 8.221, 16.725], [6.637, 4.89, 18.172], [7.791, 0.988, 15.477]]}, "structure_after_r2SCAN": {"cell_angstrom": [10.5, 10.5, 29.0], "elements": "O O O O O Si Si Si Si O Si Si O O O O O O O O Si Si O O Si Si O O O O Si O O Si Si O O Si O O Si Si Si Si O Si O O O O O O Si Si O O O Si O O O O O Si O O O O O Si O O Hf O Hf Hf Hf Hf O O O O O O O O O O O Hf O O O O O O O O O O O O O O Hf Hf Hf O O O O O Hf Hf Hf O O O O O Hf Hf Hf Hf Hf Hf O Hf O Hf Hf O O O O O Hf Hf O O Hf O O O La O O O O O B B B O O B B O O O O B O La", "tags": "01101001111001001110010101100011110000111111101110000111000000000011100122111121112121122122212112121221121221212121121212212222112211112122211211111111111111111111", "positions_angstrom": [[1.5, 6.109, 8.667], [10.401, 9.77, 11.891], [8.119, 0.667, 12.256], [9.453, 1.032, 5.34], [10.037, 7.23, 12.622], [4.208, 8.184, 6.345], [9.647, 2.476, 6.135], [8.953, 6.028, 12.903], [0.421, 8.22, 11.675], [3.626, 9.405, 10.474], [8.191, 4.568, 9.49], [3.072, 6.487, 8.534], [7.533, 4.379, 8.036], [9.59, 4.67, 12.21], [8.498, 3.562, 5.722], [2.8, 2.696, 7.659], [2.369, 1.692, 9.992], [1.305, 3.872, 10.905], [4.884, 7.696, 11.974], [9.347, 2.106, 7.698], [7.524, 4.675, 6.45], [10.246, 3.509, 11.267], [7.769, 8.031, 7.779], [4.152, 3.637, 10.452], [6.704, 9.218, 7.809], [0.026, 6.722, 8.993], [7.491, 6.56, 12.295], [3.265, 4.152, 5.575], [8.193, 6.123, 6.065], [9.105, 8.671, 5.539], [2.704, 2.966, 10.993], [6.131, 0.922, 13.852], [9.216, 0.497, 9.847], [6.542, 1.129, 12.298], [9.963, 10.041, 5.851], [0.976, 9.902, 5.332], [5.645, 8.907, 6.624], [2.952, 1.328, 8.524], [5.694, 0.329, 11.189], [3.008, 2.598, 12.507], [5.878, 6.577, 12.616], [3.487, 7.941, 11.156], [9.546, 0.582, 11.431], [5.575, 3.982, 11.192], [9.256, 5.811, 9.481], [2.338, 2.895, 6.102], [10.289, 1.973, 11.835], [3.534, 6.751, 10.058], [6.801, 4.621, 10.337], [3.351, 7.867, 7.698], [0.69, 3.065, 5.97], [9.98, 10.101, 7.474], [4.397, 5.188, 6.213], [4.928, 10.188, 9.924], [5.923, 9.131, 9.222], [5.263, 5.102, 12.324], [5.934, 4.643, 6.01], [2.359, 10.478, 5.947], [3.961, 5.355, 7.781], [3.424, 9.337, 5.525], [2.252, 0.192, 7.579], [2.692, 1.472, 5.352], [4.458, 0.77, 8.787], [8.807, 7.499, 6.672], [10.143, 7.243, 7.535], [4.354, 6.725, 5.598], [0.174, 7.875, 10.109], [9.153, 3.388, 10.049], [6.223, 2.699, 11.974], [9.003, 0.622, 8.255], [7.481, 0.161, 7.825], [2.038, 7.997, 11.94], [4.571, 4.739, 23.26], [5.721, 2.988, 23.685], [8.694, 8.147, 19.627], [6.187, 2.738, 17.943], [0.772, 6.707, 18.223], [1.222, 10.052, 18.085], [10.971, 2.998, 23.689], [2.214, 9.996, 19.986], [6.901, 3.161, 16.046], [1.801, 4.868, 18.173], [3.279, 2.996, 23.636], [2.339, 1.329, 18.076], [6.041, 4.74, 21.871], [9.663, 4.393, 17.642], [9.873, 6.324, 19.609], [6.04, 8.241, 21.868], [10.967, 9.997, 23.684], [6.143, 6.598, 18.228], [8.525, 9.996, 23.634], [8.567, 8.245, 21.677], [6.042, 1.243, 21.866], [1.112, 9.906, 16.148], [3.276, 9.993, 23.631], [10.661, 1.125, 14.857], [5.252, 8.661, 18.188], [3.32, 1.248, 21.676], [2.285, 8.136, 18.003], [3.318, 8.247, 21.672], [4.375, 3.148, 16.7], [5.718, 9.992, 23.681], [5.716, 6.49, 23.683], [7.353, 2.879, 19.934], [8.314, 4.575, 16.095], [1.906, 9.998, 22.158], [3.604, 1.365, 19.584], [8.569, 4.744, 21.679], [10.967, 6.494, 23.685], [5.697, 6.866, 14.189], [8.524, 6.498, 23.634], [4.468, 5.306, 17.66], [7.16, 2.992, 22.159], [8.688, 1.312, 19.511], [1.909, 2.998, 22.16], [4.676, 6.515, 19.708], [7.332, 6.532, 19.992], [8.571, 1.247, 21.678], [7.82, 9.977, 19.973], [8.528, 2.995, 23.636], [3.389, 4.825, 19.491], [4.569, 8.241, 23.257], [9.819, 8.245, 23.262], [8.696, 4.642, 19.507], [7.155, 6.492, 22.16], [9.822, 4.744, 23.263], [3.275, 6.497, 23.627], [4.574, 1.242, 23.26], [2.143, 6.573, 20.043], [0.862, 2.957, 18.257], [7.157, 9.993, 22.159], [0.79, 8.247, 21.872], [4.662, 3.119, 19.387], [9.93, 3.052, 19.773], [10.311, 1.01, 18.347], [8.7, 5.626, 14.443], [9.823, 1.247, 23.263], [3.522, 8.206, 19.609], [0.792, 1.25, 21.872], [3.32, 4.742, 21.674], [1.904, 6.496, 22.156], [10.4, 8.72, 18.874], [4.727, 10.01, 19.968], [0.79, 4.746, 21.87], [4.047, 2.18, 14.41], [7.88, 7.768, 17.788], [8.646, 9.141, 15.991], [5.197, 0.725, 18.096], [1.039, 2.877, 16.222], [2.535, 0.647, 14.718], [1.338, 0.359, 15.216], [10.575, 2.404, 15.416], [4.442, 4.486, 16.554], [4.6, 5.069, 15.304], [7.704, 1.409, 17.773], [5.607, 6.031, 15.227], [5.232, 9.965, 18.675], [9.914, 7.15, 16.755], [2.191, 3.025, 19.999], [6.539, 6.121, 16.219], [9.34, 2.968, 15.248], [8.855, 8.049, 16.724], [7.14, 4.699, 18.152], [8.11, 0.785, 15.404]]}, "run_times": ["melt and quench of 2 cells with the learned potential PET-MAD, 64 runs (164 atoms): 2,804 to 8,060 s each on 4 vCPUs (AMD EPYC, Intel Xeon).", "r²SCAN relaxation, 128 runs (164 atoms): 140 to 1,223 s each on 16 vCPUs (AMD EPYC, Intel Xeon).", "HSE06 single point, 4 runs (164 atoms): 433 to 554 s each on 16 vCPUs (AMD EPYC)."]}